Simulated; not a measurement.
{"subject": "Segregation of C to the coincidence interface of Ir(111) with N-terminated TiN(111)", "series": ["Guests at the coincidence interface of Ir(111) with N-terminated TiN(111), in which the guest changes", "C at the interfaces of Ir (fcc), in which the other material or the faces that meet changes"], "method": "Plane-wave PAW r²SCAN, at a cutoff of 570 eV, with no spin–orbit coupling, zero-point energy or entropy. The periodic cell has 184 sites and one guest for every 1.02 nm² of the interface, 10.9 Å from its images. Its size is fixed, and its second interface, whose atoms are held, is 12.8 Å away across the Ir. The learned potential PET-MAD proposed forms at the interface from 106 starts, and from more in a second search. r²SCAN relaxed 7 of those forms, mostly the likeliest to be lowest. The perfect crystal, in a cell of 108 sites, was searched likewise. The starts had the guest both on sites and in holes, and an atom that it replaces goes to the perfect crystal. A guest beside a vacancy wasn't tried, and a large one may lie lower there. Nor was it tried on the sites of the TiN or inside that, where it may lie lower. Relaxations ran to 0.015 eV/Å, looser than the program's default, on 4 k-points with a Gaussian smearing of 0.25 eV. Each energy is a single point on 25 k-points, at a smearing of 0.15 eV, with a search for lower electronic states, extrapolated to no smearing. In those the program solves a few k-points and interpolates to the rest, which isn't its default, and the search's trials take a coarser mesh. The other cells' meshes are about as dense. The other methods are such single points on r²SCAN's lowest structures, scaled to their own volume of Ir: PBEsol (480 eV, lengths × 0.9959) and RPBE (480 eV, lengths × 1.011). Neighbours are an element's atoms up to 1.25 times as far as its nearest. A segregation energy is a form's energy less that of the guest's lowest form in the perfect crystal, so a negative one means that the interface binds it. Whether the guest would dissolve or precipitate isn't tested.", "known_errors": "In our tests on 6 cases at interfaces, twice the area moved the lowest segregation energy by 0.04 eV on average (8% of the mean size, and at most 0.11 eV), and the change in the work of separation by 0.07 eV on average (8% of the mean size, and at most 0.18 eV). Harder searches on other potentials found a form over 0.05 eV lower, in the bulk or at the interface, in none of 20 random cases, and on the faces in 4 of 20. None of those tests had a compound wire or SiO2. ", "lab_check": "Too few measurements could be compared to pass or fail our segregation energies at interfaces. Against the only one, a loosely measured enthalpy at Al's interface with Al₂O₃, r²SCAN bound the guest too weakly, by 57% of the measured size.", "clean_interface": {"method": "r²SCAN", "surface_cells_of_wire_and_partner": [16, 13], "angle_between_their_shortest_lattice_vectors_deg": 13.9, "wire_strain_percent": 0, "partner_principal_strains_percent": [0.8, 0.8], "wire_thickness_A": 12.8, "partner_thickness_A": 8.9, "wire_atoms_in_a_full_layer": 16, "wire_atoms_added_at_the_interface": -3, "wires_outer_layers": [{"atoms": 13, "spacing_from_the_partners_first_layer_A": 1.87}], "pairs_across_the_interface": {"Ir-N": {"shortest_A": 1.98, "within_2.54_A": {"pairs_per_nm2": 12.7, "mean_A": 2.0}}, "Ir-Ti": {"shortest_A": 2.95, "within_3.61_A": {"pairs_per_nm2": 29.3, "mean_A": 3.27}}}, "work_of_separation_J_m2": 2.52, "parted_face": "The faces keep the interface's own arrangement or number of atoms, so they aren't both perfect.", "work_of_adhesion_against_a_perfect_face_J_m2": 1.86, "work_of_parting_one_layer_within_the_wire_J_m2": 4.74, "found_by": "learned potentials' searches over translations and the number of the wire's atoms, with the lowest forms relaxed in r²SCAN. The orientation and termination were chosen, and the interface was kept sharp."}, "in_the_perfect_crystal": [{"form": "interstitial", "r²SCAN": {"nearest_site_of_the_clean_cell_A": 1.92, "guest_to_neighbours_A": {"Ir": [2.03, 2.03, 2.03, 2.03, 2.03, 2.03]}, "guest_Voronoi_volume_A3": 8.4, "largest_move_of_the_host_A": 0.11, "guest_Bader_charge_e": -0.67}}, {"form": "off its site, with one Ir site left empty 1.9 Å away", "r²SCAN": {"site_without_the_guest": {"neighbours": "12 Ir at a mean 2.72 Å", "Voronoi_volume_A3": 14.2}, "guest_off_that_site_A": 1.86, "guest_to_neighbours_A": {"Ir": [1.99, 1.99, 1.99, 1.99, 2.05]}, "guest_Voronoi_volume_A3": 11.3, "largest_move_of_the_host_A": 0.08, "guest_Bader_charge_e": -0.59, "above_the_lowest_eV": 0.56}}], "at_the_interface": [{"form": "in place of Ir, 0.7 Å from the plane", "such_places_per_nm2": 0.98, "r²SCAN": {"site_without_the_guest": {"neighbours": "1 N at a mean 2.04 Å and 6 Ir at a mean 2.70 Å", "Voronoi_volume_A3": 15.8}, "guest_off_that_site_A": 1.22, "guest_to_neighbours_A": {"N": [1.23]}, "guest_Voronoi_volume_A3": 15.4, "largest_move_of_the_host_A": 0.64, "guest_Bader_charge_e": 0.72, "segregation_energy_eV": -2.02}}, {"form": "interstitial, 1.4 Å from the plane", "such_places_per_nm2": 0.98, "r²SCAN": {"nearest_site_of_the_clean_cell_A": 1.94, "guest_to_neighbours_A": {"Ir": [1.89, 1.93, 1.97], "N": [2.59, 3.1]}, "guest_Voronoi_volume_A3": 13.7, "largest_move_of_the_host_A": 0.41, "guest_Bader_charge_e": -0.34, "segregation_energy_eV": -1.54}}, {"form": "interstitial, 1.2 Å from the plane", "such_places_per_nm2": 0.98, "r²SCAN": {"nearest_site_of_the_clean_cell_A": 1.59, "guest_to_neighbours_A": {"Ir": [1.92, 1.96, 1.97, 2.01], "N": [2.56, 2.91]}, "guest_Voronoi_volume_A3": 9.9, "largest_move_of_the_host_A": 0.37, "guest_Bader_charge_e": -0.45, "segregation_energy_eV": -1.5}}, {"form": "interstitial, 1.9 Å from the plane", "such_places_per_nm2": 0.98, "r²SCAN": {"nearest_site_of_the_clean_cell_A": 1.9, "guest_to_neighbours_A": {"Ir": [1.91, 1.93, 2.01, 2.04]}, "guest_Voronoi_volume_A3": 13.5, "largest_move_of_the_host_A": 0.15, "guest_Bader_charge_e": -0.51, "segregation_energy_eV": -1.48}}, {"form": "interstitial, 0.2 Å from the plane", "such_places_per_nm2": 0.98, "r²SCAN": {"nearest_site_of_the_clean_cell_A": 1.26, "guest_to_neighbours_A": {"N": [1.3]}, "guest_Voronoi_volume_A3": 11.3, "largest_move_of_the_host_A": 0.58, "guest_Bader_charge_e": 0.39, "segregation_energy_eV": -1.45}}, {"form": "in place of Ir, 0.2 Å from the plane", "such_places_per_nm2": 0.98, "r²SCAN": {"site_without_the_guest": {"neighbours": "1 N at a mean 2.00 Å and 8 Ir at a mean 2.73 Å", "Voronoi_volume_A3": 14.3}, "guest_off_that_site_A": 1.48, "guest_to_neighbours_A": {"N": [1.3]}, "guest_Voronoi_volume_A3": 11.4, "largest_move_of_the_host_A": 0.17, "guest_Bader_charge_e": 0.43, "segregation_energy_eV": -1.41}}], "lowest_form": {"segregation_energy_eV": {"r²SCAN": -2.02, "PBEsol": -1.83, "RPBE": -1.95}, "agreement": "The methods agree on the sign. In r²SCAN, PBEsol and RPBE the interface binds the guest. They span 0.19 eV, or 9% of the largest."}, "cohesion": {"method": "The cell is parted between its two materials by 13 Å of vacuum, with a dipole correction, and relaxed. The change in the work of separation is the guest's energy on the faces less that in its lowest form at the interface (Rice and Wang's measure), so a positive one strengthens it and a negative one embrittles it. This is ideal brittle parting, with no plasticity, and it matters only as far as the guest gathers there. r²SCAN relaxed 10 forms on the faces, all but one from the potential. Some places that would also draw an added Ir atom out of the perfect crystal aren't counted for an added guest. The two materials stay joined at the cell's second interface.", "lab_check": "This sort missed its lab check, of the sign of a guest's effect on adhesion. With the guest in the lowest form that counted on either face, r²SCAN (in some cases r²SCAN+rVV10) had the right sign in 12 of 13 cases where it lowers a measured adhesion, and in 6 of 11 where it raises one (3 of 11 before we found values on oxides' faces unsound, and stopped counting them). With the guest kept on the wire's face those were 9 of 13 and 9 of 11. Most of the measurements are loose, and a bare face can be far more reactive than a real one.", "with_the_guest_on_the_face_of_the_wire": {"form": "added, 0.6 Å beyond the outermost plane of the face of Ir", "r²SCAN": {"guest_to_neighbours_A": {"Ir": [1.88, 1.88, 2.0]}, "largest_move_of_the_host_A": 0.4, "guest_Bader_charge_e": -0.48, "change_in_work_function_eV": 0.1, "segregation_energy_eV": -3.07}, "change_in_work_of_separation_eV_per_guest": {"r²SCAN": -1.05, "PBEsol": -1.0, "RPBE": -0.81}, "at_this_coverage": {"r²SCAN": {"J_m2": -0.16, "percent_of_the_clean_work": -6.5}}, "agreement": "The methods agree on the sign. In r²SCAN, PBEsol and RPBE it lowers the work of separation of the interface. They span 0.24 eV, or 23% of the largest."}, "with_the_guest_on_the_face_of_the_other_material": {"form": "added, 0.3 Å beyond the outermost plane of the face of TiN", "r²SCAN": {"guest_to_neighbours_A": {"N": [1.38, 1.39, 1.39]}, "largest_move_of_the_host_A": 0.4, "guest_Bader_charge_e": 1.25, "change_in_work_function_eV": -0.46, "segregation_energy_eV": -1.65}, "change_in_work_of_separation_eV_per_guest": {"r²SCAN": 0.37, "PBEsol": -0.66, "RPBE": 0.31}, "at_this_coverage": {"r²SCAN": {"J_m2": 0.06, "percent_of_the_clean_work": 2.3}}, "agreement": "The methods disagree on the sign. In PBEsol it lowers the work of this parting, which isn't the easiest. In r²SCAN and RPBE it raises the work of this parting, which isn't the easiest. They span 1.03 eV, or 156% of the largest."}}, "structure": {"about": "The lowest form at the interface, relaxed in r²SCAN, in Å, from the guest outwards. The interface is normal to z.", "cell": [[10.875, 0.0, 0.0], [-5.437, 9.418, 0.0], [0.025, 1.084, 21.751]], "atoms": "C 0.00 0.00 0.00; N -0.02 -0.01 1.23; Ir 0.02 0.02 -1.83; Ti 1.26 1.31 2.58; Ti 0.48 -1.78 2.57; Ti -1.80 0.42 2.57; Ir -0.23 -3.19 -0.29; Ir -2.64 1.81 -0.30; Ir 2.90 1.40 -0.29; N 2.86 0.77 1.59; N -2.14 2.09 1.59; N 0.84 2.91 1.53; N -0.78 -2.91 1.59; N 2.09 -2.22 1.54; N -2.98 -0.73 1.54; Ir -2.63 0.07 -2.42; Ir 1.30 -2.31 -2.42; Ir -1.38 -2.32 -2.41; Ir 1.40 2.29 -2.42; Ir -1.30 2.40 -2.42; Ir 2.74 -0.03 -2.42; Ir -3.82 -0.74 -0.28; Ir 2.57 -2.94 -0.27; Ir 1.28 3.69 -0.26; N -0.44 1.66 3.82; N 1.65 -0.51 3.83; N -1.27 -1.23 3.82; Ti 3.30 -0.94 2.48; Ti -0.87 3.34 2.48; Ti -2.50 -2.44 2.47; Ir -3.01 -3.26 -0.27; Ir -1.32 4.24 -0.28; Ir 4.34 -0.96 -0.28; Ir 0.01 -1.53 -4.63; Ir -1.31 0.81 -4.64; Ir 1.38 0.79 -4.63; Ti -0.01 -0.02 5.02; N 2.47 2.40 3.87; N 0.82 -3.41 3.86; N -3.38 0.93 3.87; Ti 4.13 1.94 2.58; Ti -3.79 2.59 2.58; Ti 2.07 4.14 2.54; Ir -4.07 -2.32 -2.44; Ti 2.53 -3.90 2.53; Ir -0.02 -4.70 -2.47; Ir 4.09 -2.35 -2.44; Ir -4.04 2.41 -2.47; Ti -4.66 -0.29 2.54; N 4.96 -1.49 1.55; N -5.09 1.44 1.68; Ir -5.32 1.55 -0.30; Ir -2.68 -1.53 -4.64; Ir 2.72 -1.55 -4.64; Ir 0.04 3.14 -4.64; Ir -4.10 4.04 -0.30; Ti -2.06 2.16 5.06; Ti 2.88 0.66 5.08; Ti -0.88 -2.91 5.04; Ti 0.81 2.89 5.06; Ti -2.97 -0.75 5.03; Ti 2.08 -2.23 5.05; Ir -5.37 -0.01 -2.44; Ir 2.73 -4.64 -2.45; Ir -2.75 -4.72 -2.45; N 0.39 4.57 3.85; N 4.56 0.21 3.89; N -2.52 3.83 3.88; N 3.74 -2.69 3.86; N -2.13 -4.11 3.88; Ir -4.03 0.81 -4.66; N -4.18 4.28 1.67; Ir -1.35 -3.89 -4.66; Ir 1.36 -3.89 -4.66; Ir -2.68 3.17 -4.66; Ir 4.11 0.79 -4.65; Ir 2.75 3.14 -4.66; N 4.20 -4.39 1.55; N -1.69 0.46 6.22; N 0.38 -1.73 6.22; N 1.23 1.17 6.25; Ti 5.41 -3.15 2.57; Ir -1.34 -0.75 -6.86; Ir 1.39 -0.76 -6.86; Ir 0.04 1.60 -6.87; N -2.56 -2.44 6.23; N 3.32 -1.01 6.27; N -0.87 3.36 6.28; Ti 4.95 -1.49 5.08; Ti -5.03 1.42 5.10; Ir 4.10 -3.90 -4.66; Ir 5.46 -1.55 -4.66; N -5.47 3.12 3.92; Ir 0.02 -3.10 -6.87; Ir -2.68 1.60 -6.88; Ir -6.75 2.34 -2.46; Ir 2.75 1.59 -6.87; Ir 5.47 -4.68 -2.44; Ti -1.30 -1.23 7.54; N 2.03 4.08 6.27; Ti -0.42 1.62 7.58; Ti 1.66 -0.62 7.57; N 4.15 1.90 6.30; N -3.78 2.64 6.27; N -4.64 -0.26 6.26; N 2.48 -3.90 6.28; Ir -5.41 3.16 -4.68; Ir -6.87 3.85 -0.29; Ti -4.20 4.32 5.09; Ti 4.17 -4.39 5.07; N 6.66 -1.95 3.85; Ti -5.83 4.81 2.57; Ir -2.69 -3.10 -6.89; Ir -4.06 -0.76 -6.89; Ir 4.10 -0.77 -6.88; Ir -1.32 3.95 -6.89; Ir 2.74 -3.11 -6.90; Ir 1.40 3.95 -6.90; N 7.09 -3.59 1.54; N -7.11 3.64 1.67; Ti -3.33 1.01 7.59; Ti 2.45 2.30 7.65; Ti 0.73 -3.43 7.61; N -0.01 -0.10 8.46; Ti 0.35 4.53 7.58; N 5.39 -3.17 6.28; Ir -5.40 1.58 -6.85; Ti 3.74 -2.71 7.58; Ti -2.55 3.86 7.59; Ir -4.03 3.96 -6.87; Ti -2.24 -4.12 7.59; Ti 4.62 0.22 7.65; N -2.92 -0.70 8.47; N -0.96 -2.92 8.47; N -2.04 2.15 8.53; N 2.89 0.56 8.55; N 2.02 -2.29 8.53; N 0.81 2.82 8.58; Ir 0.01 0.04 -9.10; Ir 6.82 -3.91 -4.66; Ir 5.46 -3.12 -6.89; Ti 7.05 -3.61 5.06; Ir 2.71 0.06 -9.07; Ir -1.33 2.37 -9.08; Ir 1.37 -2.29 -9.11; Ti -7.17 3.58 5.10; Ir -1.32 -2.32 -9.12; Ir -2.70 0.00 -9.11; Ir 1.40 2.41 -9.11; N -5.90 4.79 6.26; Ti -5.55 3.15 7.67; N -4.97 1.48 8.56; N 4.99 -1.46 8.59; N -1.30 5.03 8.75; Ir 0.06 -4.66 -9.09; Ir -4.01 2.36 -9.09; Ir -4.04 -2.35 -9.11; Ir 4.08 -2.34 -9.11; Ti 6.66 -1.91 7.61; Ir -6.77 3.95 -6.86; Ir 0.03 -0.38 10.45; N -4.27 4.32 8.58; Ir -5.42 -0.02 -9.07; Ir -2.64 -4.68 -9.11; Ir 2.75 -4.67 -9.08; Ir 1.36 2.03 10.42; Ir -1.41 1.91 10.45; Ir 2.73 -0.29 10.44; Ir -2.70 -0.51 10.46; Ir 1.49 -2.71 10.44; Ir -1.22 -2.82 10.45; Ir 0.05 4.27 10.49; Ir -4.13 1.77 10.45; Ir -6.72 2.40 -9.05; Ir 4.15 1.91 10.60; Ir 5.49 -4.69 -9.08; N 7.01 -3.59 8.53; Ir 4.14 -2.82 10.49; Ir -2.62 4.27 10.49; Ir 2.96 4.22 10.45; Ir 5.42 -0.57 10.42; N -7.27 3.64 8.56; Ir -5.22 4.25 10.43; Ir 6.92 -2.92 10.45"}, "run_times": ["relaxations with the learned potential PET-MAD, which propose the guest's sites, 4 runs (108 to 184 atoms): 80 to 1,023 s each on 16 vCPUs (AMD EPYC, Intel Xeon).", "r²SCAN relaxation, 4 runs (108 to 109 atoms): 135 to 255 s each on 8 vCPUs (AMD EPYC).", "r²SCAN single point, with a search for lower electronic states, in the DFT code, 2 runs (108 to 184 atoms): 302 to 1,855 s each on 16 vCPUs (AMD EPYC).", "r²SCAN single point, with a search for lower electronic states, in the DFT code, 8 runs (108 to 185 atoms): 42 to 96 s each on one H200.", "PBEsol stresses of the perfect crystal, for its lattice, in the DFT code (1 atoms): 5 s on 16 vCPUs (AMD EPYC).", "PBEsol single point, with a search for lower electronic states, in the DFT code, 4 runs (108 to 184 atoms): 21 to 62 s each on one H200.", "RPBE stresses of the perfect crystal, for its lattice, in the DFT code (1 atoms): 5 s on 16 vCPUs (AMD EPYC).", "RPBE single point, with a search for lower electronic states, in the DFT code, 5 runs (109 to 185 atoms): 26 to 52 s each on one H100.", "RPBE single point, with a search for lower electronic states, in the DFT code, 3 runs (108 to 184 atoms): 22 to 40 s each on one H200.", "r²SCAN relaxation, 8 runs (184 to 185 atoms): 433 to 766 s each on 16 vCPUs (AMD EPYC, Intel Xeon).", "r²SCAN relaxation, 6 runs (184 to 185 atoms): 24 to 34 s each on one H200.", "r²SCAN relaxation, 10 runs (184 to 185 atoms): 23 to 34 s each on one H100.", "r²SCAN single point, with a search for lower electronic states, in the DFT code, 4 runs (184 to 185 atoms): 57 to 126 s each on one H100.", "PBEsol single point, with a search for lower electronic states, in the DFT code, 4 runs (184 to 185 atoms): 41 to 52 s each on one H100."]}